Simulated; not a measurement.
{"formula": "V2PdPt9", "space_group": "P4/mmm", "property": "magnetic ordering temperature, exchange couplings and magnons", "method": {"name": "r²SCAN linear response, with a classical Monte Carlo", "program": "The DFT code and UppASD 6.0.2"}, "notes": ["The spins are turned slightly, with all the electrons free to relax, and the energy is mapped on E = −Σ J e·e over pairs of unit vectors, so a positive J favours parallel spins.", "The Curie–Weiss temperature is much rougher than an ordering temperature, and can have the wrong sign where couplings compete.", "A coupling's neighbours are the number of such pairs that an atom of its first site has, on average.", "The values leave out spin–orbit coupling.", "The remaining notes are on the crystal's structure and ground state.", "r²SCAN can give a metal moments that are too large, or that the real one lacks, and can choose the wrong order."], "caution": "Some of these results are doubtful; see the notes after them.", "values": {"neel_temperature_K": 252, "mean_field_temperature_K": 336, "curie_weiss_temperature_K": 277, "model_keeps_the_order": true, "magnon_bandwidth_meV": 352, "fastest_magnon_speed_km_per_s": 35, "mean_spins_with_what_they_induce_μB": {"V": 0.85}, "chief_couplings": [{"pair": "V–V", "distance_Å": 3.89, "neighbours": 4, "spins": "parallel", "J_meV": 5.2}, {"pair": "V–V", "distance_Å": 4.07, "neighbours": 1, "spins": "opposed", "J_meV": -2.0}, {"pair": "V–V", "distance_Å": 5.5, "neighbours": 4, "spins": "parallel", "J_meV": 14.6}, {"pair": "V–V", "distance_Å": 5.63, "neighbours": 4, "spins": "opposed", "J_meV": 1.8}, {"pair": "V–V", "distance_Å": 6.84, "neighbours": 4, "spins": "opposed", "J_meV": -0.9}, {"pair": "V–V", "distance_Å": 7.78, "neighbours": 4, "spins": "parallel", "J_meV": -0.9}, {"pair": "V–V", "distance_Å": 10.96, "neighbours": 4, "spins": "opposed", "J_meV": -1.7}]}, "structure": {"cell": {"a": 3.892, "c": 11.783}, "sites": [["V", "2g", 0, 0, 0.3274], ["Pd", "1a", 0, 0, 0], ["Pt", "1c", 0.5, 0.5, 0], ["Pt", "2e", 0, 0.5, 0.5], ["Pt", "2h", 0.5, 0.5, 0.337], ["Pt", "4i", 0, 0.5, 0.1735]], "relaxed_in": "r²SCAN", "starting_structure": "a calculated one from the Alexandria database"}, "ground_state": {"method": "r²SCAN", "program": "dft", "energy_above_hull_meV_per_atom": 0, "magnetic_order": "antiferromagnetic"}, "notes_on_the_results": {"notes": ["In this calculation it is a metal.", "All of one atom's couplings add up to: V +86.8 meV. In such a sum each counts as positive where it favours this order. The model fades them out between 12 and 24 Å, and each sum is of the faded ones, though the chief couplings are given whole. In the model, parallel spins lie 7.5 meV per spin above this order, with the structure held.", "In the model this order is stable against every small turn, so no spiral, canting or other order lies lower.", "Moments this small change their size as they turn, which the model leaves out, so the temperatures may be wrong by a factor of two or more.", "The magnons are from linear spin-wave theory without anisotropy. The long waves' speed in the slowest direction couldn't be settled. The higher magnons would be broadened by the electrons' spin flips. The model holds these small moments at a fixed size, so its magnons may be far off.", "The response is on a k-mesh of 486 points, with a smearing of 0.1 eV.", "A metal's distant couplings converge slowly. In our test on 142 metals of up to 16 atoms, by the force theorem, a k-mesh 1.5 times as fine, with the couplings faded out by 36 Å, changed the mean-field temperature by a median 1%. It changed those stiffnesses and magnon speeds that we would give as values by a median 3%, and one in ten by over 14%, and it reversed the order's stability against small turns in 9 of the metals."]}, "run_times": {"this_property": ["r²SCAN single point (12 atoms, 100 k-points, spin-polarised, light settings): 24 s on 4 vCPUs (Intel Xeon).", "r²SCAN single point with exchange couplings (12 atoms, 486 k-points, spin-polarised): 13 min on 16 vCPUs (Intel Xeon).", "UppASD, classical Heisenberg Monte Carlo temperature scan with the model's ground state and spin waves (2 spins and 636 couplings per cell, supercells of some thousands of spins): 6.8 min on 2 vCPUs (AMD EPYC).", "Together these used 3.6 vCPU-hours."]}}